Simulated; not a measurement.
{"formula": "Sc5Ga6Al", "space_group": "Immm", "property": "Bader charges", "method": {"name": "r²SCAN, with Bader's analysis of the density", "program": "our DFT code", "known_error": "In our tests on over 100 crystals, our DFT code's and VASP's mean charges of an element differed by 0.01 e in the median, and by about 0.3 e at most, in perchlorates, where our DFT code's match a calculation with all the electrons."}, "notes": ["Sites are numbered by element in the order of the structure's list, and are given only where an element's atoms differ by 0.05 e or more.", "A Bader charge is not an oxidation state: in a salt it's usually smaller, and in an alloy it also counts how the atoms share the space.", "Our own script averages the atoms' charges, and gives any maximum of the density on a bond between two like atoms of a non-metal or metalloid to those atoms.", "Electrons between the atoms, as in an electride, count as an atom's unless the density has a maximum there."], "caution": "The crystal's structure or ground state is in some doubt; see the notes after the results.", "values": {"mean_charges_e": {"Sc": 1.35, "Ga": -1.13, "Al": 0.06}, "charges_of_unlike_sites_e": {"Sc1": 1.31, "Sc2": 1.37, "Sc3": 1.34, "Ga1": -1.09, "Ga2": -1.15}, "mean_basin_volumes_Å3": {"Sc": 12.1, "Ga": 23.4, "Al": 17.4}}, "structure": {"cell": {"a": 4.221, "b": 8.076, "c": 12.809}, "sites": [["Sc", "2a", 0, 0, 0], ["Sc", "4i", 0, 0, 0.3507], ["Sc", "4j", 0.5, 0, 0.169], ["Ga", "4h", 0, 0.2561, 0.5], ["Ga", "8l", 0, 0.2464, 0.171], ["Al", "2d", 0.5, 0, 0.5]], "relaxed_in": "r²SCAN", "starting_structure": "a calculated one from the Alexandria database"}, "ground_state": {"method": "r²SCAN", "program": "our DFT code", "energy_above_hull_meV_per_atom": 105, "magnetic_order": "antiferromagnetic", "kind_of_order_is_decided_in_this_method": false}, "notes_on_the_results": {"notes": ["The remaining notes are on the crystal's structure and ground state.", "The magnetic order is undecided, since the lowest states are too close to rank with confidence. DFT often gives a metal weak moments that the real one lacks, so this one's may not be real."]}, "run_times": {"this_property": ["Our DFT code, r²SCAN single point with Bader charges (24 atoms, 192 k-points, spin-polarised): 1.9 min on 16 vCPUs (AMD EPYC)."]}}